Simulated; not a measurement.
{"formula": "K2CaP2O7", "space_group": "P2_1/c", "property": "spin–orbit splittings at the band edges", "method": {"name": "r²SCAN with spin–orbit coupling", "program": "dft", "known_error": "In our tests on 11 semiconductors with no atom heavier than tellurium, r²SCAN's split-off energies were typically 5% under the measured ones (in Carrier and Wei, arXiv:cond-mat/0403409), while its gaps are usually too narrow, and its spin splittings have had only one test against measurement (Sakano et al., arXiv:1205.3005)."}, "notes": ["The bands, and so the gap, were made self-consistent with spin–orbit coupling, with no atom moved.", "The crystal has an inversion, which with time reversal keeps every level twofold, so no band's spins are split.", "The remaining notes are on the crystal's structure and ground state.", "The gap in r²SCAN is typically 20 to 30% too narrow, by our tests."], "values": {"r²SCAN_gap_without_the_coupling_eV": 5.72, "r²SCAN_gap_with_the_coupling_eV": 5.72, "valence_top_at": "Γ", "conduction_bottom_at": "Γ", "valence_spin_splitting_meV": 0, "valence_spin_splitting_coefficient_α_eV_Å": 0, "conduction_spin_splitting_meV": 0, "conduction_spin_splitting_coefficient_α_eV_Å": 0}, "structure": {"cell": {"a": 9.807, "b": 5.681, "c": 14.211, "beta": 117.59}, "sites": [["K", "4e", 0.0092, 0.2358, 0.1353], ["K", "4e", 0.4656, 0.2308, 0.3208], ["Ca", "4e", 0.2685, 0.2379, 0.5194], ["P", "4e", 0.1714, 0.7445, 0.142], ["P", "4e", 0.322, 0.7196, 0.3744], ["O", "4e", -0.0008, 0.7379, 0.0691], ["O", "4e", 0.1806, 0.7051, 0.7583], ["O", "4e", 0.2503, 0.5454, 0.6222], ["O", "4e", 0.2506, 0.5109, 0.1483], ["O", "4e", 0.284, 0.0309, 0.8917], ["O", "4e", 0.3055, 0.6049, 0.9486], ["O", "4e", 0.4695, 0.7406, 0.3651]], "relaxed_in": "r²SCAN", "starting_structure": "a measured one from the Crystallography Open Database"}, "ground_state": {"method": "r²SCAN", "program": "dft", "energy_above_hull_meV_per_atom": 0, "magnetic_order": "none"}, "notes_on_the_results": {"notes": ["Without the coupling, neither edge is a threefold level that lies clear of the other bands, so no split-off energy is given."]}, "run_times": {"this_property": ["r²SCAN+SOC single point with band energies (48 atoms, 18 k-points, with a search for the band edges over many further k-points): 34 s on 16 vCPUs (AMD EPYC)."]}}